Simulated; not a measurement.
{"step": "SiBrN(CH3)2* → SiN(CH3)2* + Br*", "face": "tetragonal MoSi₂(110)", "about": "Part of a network of reactions for the thermal atomic layer deposition of MoSi2 on itself. The slab was cut from the crystal at rev-vdW-DF2's lattice (a = 3.215, c = 7.867 Å), and is 6.8 Å thick, with its lowest 50% of atoms held and Mo and Si outermost. In rev-vdW-DF2 its surface energy is 8% above that of the lowest face that was tried, (112), at chemical potentials midway between those of the film's equilibria with its two neighbouring solids. In rev-vdW-DF2's tests of this slab with Cl, CO and an adatom, a finer k-mesh than the energies' moved an energy of adsorption by up to 0.005 eV (0.2%), a wider cell (where the site was the same) by 0.007 eV (0.3%), and more held layers by 0.04 eV (2.1%), where the percentages are of those energies' mean size. The film is taken to be this form of the crystal, though it may grow in another, or be amorphous.", "method": "Plane-wave PAW DFT in our DFT code. rev-vdW-DF2 made the structures and vibrations, from starts that learned potentials proposed, and r²SCAN+rVV10, optB88-vdW and RPBE are single points on those structures. optB88-vdW is close kin to rev-vdW-DF2, so their agreement shows little, and RPBE has no dispersion, so it binds large fragments too weakly. A star marks what is adsorbed. Each fragment is alone in its cell on a clean face, where a film that grows is crowded and rough. Energies are electronic, with no zero-point energy unless they say so. The slab is Mo28Si56, with its lowest 42 atoms held, in a cell of 1.25 nm² by 25 Å, with a dipole correction. Its k-mesh is 2×2 shifted for structures and 3×3 for energies, which are extrapolated from a Gaussian smearing of 0.2 eV. Each energy had a search for lower electronic states. rev-vdW-DF2's also tested for a magnet, and the other methods have spin only where it found one. Wavenumbers are with the slab held still, so by the reduced mass the stretch of a bond to one of its atoms is too low, by up to about half where that atom is much the lighter. Reactants and products are each at their lowest found, and apart, from runs that aren't among those timed here. Atoms count as bonded within 1.22 times the sum of their covalent radii plus 0.1 Å, and hollows of different stacking aren't told apart.", "search": "The learned potential PET-MAD began 18 scans and 40 guesses with the bonds half made, and refined the lowest, which it also tried at 24 other places. Another learned potential climbed from 32 copies of the lowest tops. DFT tried 4 of the lowest paths, and a lower one may exist. Moves between sites and conformers are taken to be faster than the step. One calculator jumped between all these structures, which is the likely cause of any warning on its trajectory's energy.", "known_errors": ["Against 15 barriers of small molecules on Ru, Rh, Ir and NiAl, derived from measurements (three are those of functionals that match molecular beams, one of them RPBE), the mean absolute error was 0.41 eV (46% of the mean size) in rev-vdW-DF2, 0.50 (55%) in r²SCAN+rVV10, 0.35 (39%) in optB88-vdW and 0.16 (18%) in RPBE. On average rev-vdW-DF2 put the 7 from the gas 0.56 eV (77%) too low, the 5 splittings on the surface 0.29 eV (31%) too low and the 3 recombinations 0.28 eV (22%) too high. In rev-vdW-DF2, 29 differences between them of over 0.2 eV (0.87 on average) were 58% off, and 86% had the right sign. So rev-vdW-DF2 missed our pass mark (0.2 eV and 25%, with differences under 50% off and 85% right in sign). RPBE met it. Trends between faces are barely tested. No measured case had a halogen, a precursor or a large ligand, or was on Mo or a silicide.", "A random 162 steps were searched again on PET-MAD alone, about three times as hard and from another seed. In rev-vdW-DF2 its top was over 0.1 eV lower (about 14% of a typical barrier) in 24, and that much higher in 11. Only 10 of the lower ones were converged saddles that lead to the products, and those were at most 0.5 eV lower.", "As a test of the program alone, VASP made r²SCAN+rVV10 single points on the same structures for 1099 steps of smaller fragments without spin. Its barriers differed from our DFT code's by a mean 0.004 eV (0.6% of their mean size), and by at most 0.03."], "outcome": "The top is a saddle that was converged on DFT's forces, with a negative curvature along its mode. DFT relaxations from its two sides gave the structures before and after it. Those could stop at 0.05 eV/Å, so either may be a shelf and no true minimum.", "top_above_the_reactants_eV": {"rev-vdW-DF2": 0.33, "r²SCAN+rVV10": 0.57, "optB88-vdW": 0.32, "RPBE": 0.28, "range": "0.29 eV, 77% of their mean size (0.25 eV without RPBE)"}, "reaction_energy_eV": {"rev-vdW-DF2": -0.17, "r²SCAN+rVV10": -0.04, "optB88-vdW": -0.18, "RPBE": 0.0, "range": "0.18 eV, of values near zero (0.14 eV without RPBE)", "signs": "too near zero to tell"}, "rates": {"about": "By transition-state theory, at kT/h over the highest in free energy of the top and the two sides, with no tunnelling, diffusion or count of equivalent paths. Where two fragments meet, a constant is per site, and is to be multiplied by both coverages. The adsorbate's atoms vibrate harmonically on a rigid slab, with imaginary modes and those under 50 cm⁻¹ raised to that, which understates the entropy of what is loosely bound.", "°C": [200, 300, 400], "forward": {"rev-vdW-DF2_zero_point_change_to_the_top_eV": -0.05, "rev-vdW-DF2_prefactor_over_the_top_at_300_°C_per_s": "4.5e+13", "log10_rate_constant_per_s": {"rev-vdW-DF2": [10.5, 11.1, 11.6], "r²SCAN+rVV10": [8.0, 9.1, 9.8], "optB88-vdW": [10.7, 11.3, 11.7], "RPBE": [11.1, 11.6, 12.0], "range": [3.1, 2.5, 2.2], "range_without_RPBE": [2.7, 2.2, 1.9]}}, "backward": {"rev-vdW-DF2_zero_point_change_to_the_top_eV": -0.02, "rev-vdW-DF2_prefactor_over_the_top_at_300_°C_per_s": "3.0e+13", "log10_rate_constant_per_s": {"rev-vdW-DF2": [8.3, 9.2, 9.9], "r²SCAN+rVV10": [7.2, 8.4, 9.2], "optB88-vdW": [8.4, 9.3, 10.0], "RPBE": [10.7, 11.2, 11.6], "range": [3.5, 2.8, 2.4], "range_without_RPBE": [1.2, 0.9, 0.8]}}}, "in_rev-vdW-DF2": {"apart": {"SiBrN(CH3)2*": "N to 1 Mo; Si to 2 Mo and 2 Si", "Br*": "Br to 1 Mo", "SiN(CH3)2*": "N to 1 Mo; Si to 2 Mo and 2 Si"}, "along_the_path": {"before": {"eV_against_the_top_on_the_structures_mesh": 0.0, "parting_Si10–Br11_Å": 2.65, "bonded": "Si to 1 Mo and 1 Si; Br to 1 Mo"}, "top": {"eV_against_the_top_on_the_structures_mesh": 0.0, "parting_Si10–Br11_Å": 2.89, "bonded": "Si to 1 Mo and 2 Si; Br to 1 Mo"}, "after": {"eV_against_the_top_on_the_structures_mesh": -0.2, "parting_Si10–Br11_Å": 3.9, "bonded": "Si to 2 Mo and 2 Si; Br to 1 Mo"}}, "at_the_top": {"bonds_to_the_slab_Å": {"Si10–Si(s)": [2.36, 2.86], "Si10–Mo(s)": [2.46], "Br11–Mo(s)": [2.69]}, "own_bonds_Å": {"C1–N5": 1.46, "N5–C6": 1.46, "N5–Si10": 1.71, "Si10–Br11": 2.89}, "bader_charge_e": -0.28, "bader_charges_e": {"C1": 0.34, "N5": -1.45, "C6": 0.34, "Si10": 0.93, "Br11": -0.51}, "work_function_eV": {"clean": 4.45, "with_it": 4.25}, "d_band_centre_of_the_bonded_atoms_when_clean_eV": -0.11, "largest_move_of_a_slab_atom_Å": 0.12, "wavenumbers_cm-1": "23 57 59 68 88 101 132 154 166 212 222 279 306 382 672 971 1046 1071 1119 1154 1267 1391 1414 1417 1429 1439 1461 2880 2884 2937 2943 3006 3018", "structure_Å": "C1 0.00 0.00 3.72; H2 -0.01 0.10 4.82; H3 -0.50 -0.95 3.46; H4 -0.57 0.83 3.29; N5 1.36 0.00 3.21; C6 2.21 -1.04 3.77; H7 3.23 -0.98 3.35; H8 1.81 -2.04 3.53; H9 2.28 -0.95 4.87; Si10 1.93 1.02 1.96; Br11 0.58 3.50 2.54; Si(s) 0.64 1.46 0.03; Si(s) 1.70 -1.07 0.02; Mo(s) 3.36 0.99 -0.05; Mo(s) -0.03 3.97 -0.03"}}, "doubts": ["Some of these results are doubtful; see the notes after them."], "notes_on_the_results": {"doubts": ["On a rigid slab the saddle has no imaginary mode, so its lowest one is left out of the rates."]}, "run_times": ["a search for a fragment's poses with the learned potential PET-MAD (95 atoms): 1,219 s on 16 vCPUs (Intel Xeon).", "a search for a step's saddles with the learned potential PET-MAD (95 atoms): 681 s on 16 vCPUs (AMD EPYC).", "rev-vdW-DF2 search for a saddle and its ends in our DFT code, with the learned potential PET-MAD choosing the steps, 2 runs (95 atoms): 378 to 5,385 s each on 16 vCPUs (Intel Xeon).", "rev-vdW-DF2 relaxation of a slab in our DFT code (84 atoms): 23 s on 16 vCPUs (AMD EPYC).", "rev-vdW-DF2 single point on a slab in our DFT code, with a search for lower electronic states, 3 runs (84 to 95 atoms): 23 to 571 s each on 16 vCPUs (AMD EPYC, Intel Xeon).", "r²SCAN+rVV10 single point on a slab in our DFT code, with a search for lower electronic states, 2 runs (84 to 95 atoms): 89 to 133 s each on 16 vCPUs (AMD EPYC).", "optB88-vdW single point on a slab in our DFT code, with a search for lower electronic states, 2 runs (84 to 95 atoms): 34 to 62 s each on 16 vCPUs (AMD EPYC).", "RPBE single point on a slab in our DFT code, with a search for lower electronic states, 2 runs (84 to 95 atoms): 37 to 64 s each on 16 vCPUs (AMD EPYC, Intel Xeon).", "searches for saddles and their ends with a learned potential, and not DFT (95 atoms): 35 s on one shared H100.", "rev-vdW-DF2 force constants of an adsorbate by finite differences in our DFT code, 2 runs (95 atoms): 678 to 766 s each on 16 vCPUs (AMD EPYC, Intel Xeon)."]}